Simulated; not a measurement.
{"formula": "YbB2O4Cl", "space_group": "P-1", "property": "orbital make-up of the electronic states", "method": {"name": "r²SCAN, with Löwdin's projections of the states", "program": "our DFT code", "known_error": "In our tests on 61 crystals, our DFT code and VASP agreed within 0.05 eV on a centre and 1 point on a share nine times in ten, but another choice of orbitals often changes a share by 10 to 60% of itself, and typically moves a centre by 0.1 eV, or by 0.3 for an early metal's d and 0.7 for a metal's p."}, "notes": ["Our DFT code projects the states on free atoms' orbitals, made orthogonal by Löwdin's method, and our own script averages over energy, so counts and shares are approximate.", "A shell's centre is the mean energy of the middle 80% of its filled states, over all its element's atoms, and its marks are the means around their 10% and 90% points. Its count includes its share of the bonds, so a formally empty shell has one too.", "What a shell has below the lowest energy that is counted, as in the 2s bands of N, O and F, is left out, so its count can be short.", "Energies are from the valence-band top, and states are counted down to −12 eV. A shell may have gaps between its marks, so its centre is a mean and needn't be a level. Weight in a distant band can pull a mark far out, and the centre too.", "The shares of the highest filled and the lowest empty state are means over any states that are degenerate with them. Those within 0.3 eV can differ, since a flatter band nearby can outweigh that state.", "The rest of the states lies in shells that aren't named, such as most elements' outer s, or in no orbital, as between the atoms. Most metals' empty p shells aren't projected on, so their neighbours' counts and shares take in part of that weight.", "The d shell of Yb is wide enough to take in part of the neighbours' states, so its weight in the filled states can be too high.", "These states are calculated without spin–orbit coupling, which would split Yb 4f.", "The remaining notes are on the crystal's structure and ground state.", "r²SCAN binds trivalent Yb too weakly, by about 0.6 eV for each Yb atom beyond its usual error, and divalent YbCl₂ by 0.4, in our tests against measurement. It also puts Yb's filled 4f levels too high, which narrows the gap of a compound of divalent Yb or closes it.", "Beside the open 4f shell of trivalent Ce, Eu or Yb, the gap in r²SCAN usually opens at the 4f levels, and was 4 to 8 times too narrow in our tests on five oxides.", "r²SCAN can choose the wrong magnetic order, or give one to a crystal that really has none."], "caution": "The crystal's structure or ground state is in some doubt; see the notes after the results.", "values": {"filled_shells": {"Yb 5d": {"electrons_per_atom": 1.1, "centre_eV": -3.17, "lower_mark_eV": -5.9, "upper_mark_eV": -1.3}, "Yb 4f": {"electrons_per_atom": 13.1, "centre_eV": -1.77, "lower_mark_eV": -2.8, "upper_mark_eV": -0.8}, "B 2p": {"electrons_per_atom": 1.1, "centre_eV": -5.75, "lower_mark_eV": -8.6, "upper_mark_eV": -3.0}, "O 2p": {"electrons_per_atom": 4.9, "centre_eV": -3.78, "lower_mark_eV": -8.0, "upper_mark_eV": -1.3}, "Cl 3p": {"electrons_per_atom": 5.4, "centre_eV": -1.36, "lower_mark_eV": -2.8, "upper_mark_eV": -0.4}}, "shares_within_0.3_eV_of_the_valence_band_top_percent": {"Cl 3p": 82, "Yb 4f": 11, "O 2p": 3, "Yb 5d": 2, "the rest": 1}, "shares_within_0.3_eV_of_the_conduction_band_bottom_percent": {"Yb 4f": 88, "Cl 3p": 7, "O 2p": 3, "the rest": 1}, "shares_of_the_highest_filled_state_percent": {"Cl 3p": 71, "Yb 4f": 23, "O 2p": 3, "Yb 5d": 2, "the rest": 1}, "shares_of_the_lowest_empty_state_percent": {"Yb 4f": 97, "Cl 3p": 2, "O 2p": 1}, "other_spins_edge_below_the_valence_band_top_eV": 0.06, "other_spins_edge_above_the_conduction_band_bottom_eV": 5.51, "top_and_bottom_have_opposite_spins": false}, "structure": {"cell": {"a": 4.226, "b": 6.25, "c": 7.928, "alpha": 83.53, "beta": 86.89, "gamma": 76.43}, "sites": [["Yb", "2i", 0.0809, 0.0687, 0.2139], ["B", "2i", 0.189, 0.346, 0.851], ["B", "2i", 0.3865, 0.44, 0.1984], ["O", "2i", 0.0523, 0.4619, 0.1821], ["O", "2i", 0.1329, 0.1567, 0.9291], ["O", "2i", 0.4433, 0.7692, 0.7858], ["O", "2i", 0.5065, 0.3658, 0.8173], ["Cl", "2i", 0.0902, 0.2138, 0.5383]], "relaxed_in": "r²SCAN", "starting_structure": "a guess, made by putting other elements into another crystal's structure, and relaxing or resizing it with learned potentials"}, "ground_state": {"method": "r²SCAN", "program": "our DFT code", "energy_above_hull_meV_per_atom": 38, "magnetic_order": "ferromagnetic", "kind_of_order_is_decided_in_this_method": false}, "notes_on_the_results": {"notes": ["The remaining notes are on the crystal's structure and ground state.", "The magnetic order is undecided, since the lowest states are too close to rank with confidence."]}, "run_times": {"this_property": ["Our DFT code, r²SCAN single point with density of states (16 atoms, 140 k-points, 882-point k-mesh for the density of states, spin-polarised): 5.0 min on 16 vCPUs (Intel Xeon)."]}}